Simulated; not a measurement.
{"formula": "WMo2Se2S4", "space_group": "P3m1", "property": "Seebeck coefficient against doping and temperature", "of": {"carriers": "holes"}, "method": {"name": "Boltzmann equation at a constant relaxation time, on r²SCAN's bands with spin–orbit coupling and without rVV10", "program": "The DFT code and BoltzTraP2 26.3.1", "known_error": "In our tests on 18 doped crystals with gaps under 1 eV in r²SCAN, it missed 76 measured coefficients by 24 μV/K in the median, and nine in ten by under 100. Our checks add no k-points between the lines that a note describes, so a value can occasionally be off by several times what they show, above all where many bands cross near an edge, as in a supercell."}, "notes": ["Each mass is that of one parabolic band with as many holes and the same conductivity or Seebeck coefficient. Those are of the holes alone, and count the undoped crystal's own among them.", "The values without an axis are for grains of all orientations side by side.", "While one sign of carrier conducts, the coefficient depends on how the relaxation time changes with energy, and not on its length. The second set of values has scattering in proportion to the density of states, which in doped crystals missed measurements by more, nearly always falling short, and sometimes had the wrong sign.", "Doping only moves the Fermi level in the static crystal's bands, which is crude at 10²¹ per cm³. Phonon drag and polarons are left out, and whether the crystal can be so doped or so heated isn't calculated."], "caution": "Some of these results are doubtful; see the notes after them.", "values": {"net_doping_per_cm3": [1e+18, 1e+19, 1e+20, 1e+21], "seebeck_coefficient_microvolt_per_K": {"300 K": [522, 326, 147, 47], "600 K": [609, 417, 226, 86], "900 K": [117, 451, 282, 120]}, "seebeck_coefficient_with_scattering_by_density_of_states_microvolt_per_K": {"300 K": [451, 259, 110, 8], "600 K": [549, 360, 175, 28], "900 K": [-61, 374, 218, 55]}, "seebeck_coefficient_by_axis_microvolt_per_K": {"a": {"300 K": [536, 340, 156, 43], "600 K": [614, 423, 230, 84], "900 K": [96, 452, 283, 121]}, "c": {"300 K": [453, 256, 69, 85], "600 K": [557, 361, 184, 104], "900 K": [526, 446, 265, 114]}}, "conductivity_over_relaxation_time_1e18_per_ohm_m_s": {"300 K": [0.027, 0.27, 2.5, 20], "600 K": [0.024, 0.24, 2.3, 19], "900 K": [0.062, 0.22, 2.1, 18]}, "conductivity_over_relaxation_time_by_axis_1e18_per_ohm_m_s": {"a": {"300 K": [0.034, 0.34, 3.4, 28], "600 K": [0.033, 0.32, 3.2, 27], "900 K": [0.088, 0.31, 2.9, 25]}, "c": {"300 K": [0.014, 0.13, 0.78, 5.4], "600 K": [0.007, 0.068, 0.54, 4.7], "900 K": [0.0093, 0.052, 0.47, 4.1]}}, "undoped_seebeck_coefficient_microvolt_per_K": {"600 K": -180, "900 K": -120}, "undoped_seebeck_coefficient_with_scattering_by_density_of_states_microvolt_per_K": {"600 K": -334, "900 K": -257}, "undoped_seebeck_coefficient_by_axis_microvolt_per_K": {"a": {"600 K": -217, "900 K": -141}, "c": {"600 K": 787, "900 K": 472}}, "undoped_conductivity_over_relaxation_time_1e18_per_ohm_m_s": {"600 K": 0.0029, "900 K": 0.062}, "undoped_conductivity_over_relaxation_time_by_axis_1e18_per_ohm_m_s": {"a": {"600 K": 0.0042, "900 K": 0.09}, "c": {"600 K": 0.00033, "900 K": 0.0064}}, "undoped_carriers_of_each_sign_per_cm3": {"600 K": 4.6e+16, "900 K": 1.1e+18}, "fermi_level_below_the_valence_band_top_eV": {"300 K": [-0.09, -0.03, 0.05, 0.26], "600 K": [-0.24, -0.12, 0.01, 0.24], "900 K": [-0.37, -0.23, -0.04, 0.22]}, "conductivity_mass_in_electron_masses": {"300 K": [1.0, 1.0, 1.1, 1.4], "600 K": [1.2, 1.2, 1.2, 1.5], "900 K": [1.3, 1.3, 1.3, 1.5]}, "seebeck_mass_in_electron_masses": {"300 K": [1.2, 1.3, 1.3, 1.6], "600 K": [1.3, 1.3, 1.3, 1.5], "900 K": [1.3, 1.4, 1.4, 1.5]}, "highest_power_factor_over_relaxation_time_1e10_W_per_m_K2_s": {"300 K": 5.4, "600 K": 15, "900 K": 26}, "doping_at_that_power_factor_per_cm3": {"300 K": 9e+19, "600 K": 7e+20, "900 K": 8e+20}, "seebeck_coefficient_at_that_power_factor_microvolt_per_K": {"300 K": 153, "600 K": 99, "900 K": 131}, "with_a_coefficient_of_at_least_100_microvolt_per_K": {"highest_power_factor_over_relaxation_time_1e10_W_per_m_K2_s": {"600 K": 15}, "doping_at_that_power_factor_per_cm3": {"600 K": 7e+20}, "seebeck_coefficient_at_that_power_factor_microvolt_per_K": {"600 K": 101}}, "gap_of_these_bands_eV": 0.79}, "structure": {"cell": {"a": 3.212, "c": 19.619}, "sites": [["W", "1a", 0, 0, 0], ["Mo", "1a", 0, 0, 0.3461], ["Mo", "1b", "1/3", "2/3", 0.6725], ["Se", "1a", 0, 0, 0.5864], ["Se", "1a", 0, 0, 0.7587], ["S", "1b", "1/3", "2/3", 0.0789], ["S", "1b", "1/3", "2/3", 0.2674], ["S", "1b", "1/3", "2/3", 0.4248], ["S", "1b", "1/3", "2/3", 0.921]], "relaxed_in": "r²SCAN+rVV10", "starting_structure": "a calculated one from the Alexandria database"}, "ground_state": {"method": "r²SCAN+rVV10", "program": "dft", "energy_above_hull_meV_per_atom": 20, "magnetic_order": "none"}, "notes_on_the_results": {"notes": ["The undoped crystal's own electrons and holes change the coefficient by 10 μV/K or more up to 10¹⁹ per cm³ at 900 K, and the second set's often at heavier doping and lower temperature too. Those values hang on the gap, and on giving electrons and holes the same relaxation time. r²SCAN usually makes a gap too narrow. HSE06 gives these bands a gap of 1.08 eV.", "The bands have a gap of 0.79 eV, against a gap of 0.81 eV without spin–orbit coupling.", "The sums count the calculated bands' states within 1.2 eV of the band edges, with BoltzTraP2's limit on the Fermi function's argument (fd._FD_XMAX) set to 60. For the second set, our script finds the mean squared velocity at each energy in bins of 0.005 meV, on up to eight randomly shifted k-meshes.", "BoltzTraP2 interpolated the bands from 344 k-points that symmetry leaves distinct, and misses further points near the edges by about 1 meV. The crystal's lattice planes lie up to 19.6 Å apart, so each k-point near a band edge was put on a line of 16 across the zone, at right angles to those planes. As a check, the sums were repeated with lines of half as many, and with a Fourier series that is smoother from one line to the next, each time with other random shifts. That changes the given tables of Seebeck coefficients and conductivities by 4% or less, with a coefficient's size taken as at least 86 μV/K and at most 500.", "The undoped values hang on the gap, and the coefficient above all on the assumption that electrons and holes have the same relaxation time. At 600 K they hold only for a perfect crystal, since a real one's defects can outnumber so few carriers. At 300 K so few carriers cross the gap that they aren't given.", "The highest power factor is sought among the dopings of 10¹⁷ to 10²¹ per cm³ that give the coefficient the carriers' own sign, and leave the Fermi level within 0.5 eV of the gap. At 600 K its coefficient is under 100 μV/K in size, so the carriers' own conduction of heat would leave a poor thermoelectric.", "The remaining notes are on the crystal's structure and ground state.", "At its size, the gap in r²SCAN+rVV10 is typically 20 to 40% too narrow, by our tests, and can be under half the real one."]}, "run_times": {"this_property": ["r²SCAN single point, 2 runs (9 atoms): 10 s (98 k-points) and 17 s (288 k-points) on 4 vCPUs (AMD EPYC).", "r²SCAN single point with band energies (9 atoms, 200 k-points, bands at 122 k-points): 13 s on 16 vCPUs (AMD EPYC).", "r²SCAN single point with band energies, 2 runs (9 atoms, 200 k-points): 15 s (bands at 9 k-points) and 26 s (bands at 50 k-points) on 4 vCPUs (AMD EPYC).", "r²SCAN+SOC single point with band energies, 3 runs (9 atoms, 144 k-points): from 9 s (bands at 38 k-points) to 37 s (bands at 55 k-points) on 16 vCPUs, summing to 57 s.", "r²SCAN+SOC single point with band energies, 2 runs (9 atoms, 144 k-points): 4.8 min (bands at 140 k-points) and 5.4 min (bands at 139 k-points) on 4 vCPUs (Intel Xeon).", "BoltzTraP2, band interpolation and Boltzmann transport, 3 runs (9 atoms, 16 bands): from 35 s (176 irreducible k-points) to 85 s (344 irreducible k-points) on 4 vCPUs (Intel Xeon), summing to 3.2 min.", "Together these used 77 vCPU-minutes."]}}